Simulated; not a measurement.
{"material": "amorphous Nb₂O₅", "defect": "interstitial Cl", "method": "These results are calculated by density functional theory, in the hybrid HSE06 unless a key names another functional. The film is modelled by 6 periodic cells, with no surface, which were chosen from 8 for a low energy and a wide gap. First the learned potential PET-MAD-S 1.6 quenched them from the melt at about 60 K/ps, with springs to keep hot anions from pairing. r²SCAN then aged each by keeping whichever of over 100 local disturbances lowered it, and r²SCAN+rVV10 relaxed it to zero stress. Plain r²SCAN then relaxed its atoms once more. Each site is a random hollow of a cell. The film only relaxes about the defect, and isn't melted or annealed with it, so an impurity that was there during growth may be bonded otherwise. The search can move the defect by a bond or more, and to another place at each charge. Our plane-wave PAW DFT code relaxed each charge at fixed volume and spin, first in r²SCAN (500 eV) from distorted starts and from the neighbouring charges' structures, and then in HSE06 (450 eV) from the best of those, at Γ. Spin–orbit coupling and zero-point motion are left out. Charged cells have Kumagai and Oba's correction, and vertical levels that of Gake et al., both in our own code, with the film's dielectric constants from perturbation theory in r²SCAN, at Γ in one to three of its cells.", "known_error": "In our tests, mostly on vacancies, H and main-group guests in oxides and nitrides, a site's thermodynamic level in HSE06 moved by 0.05 eV in VASP at the same structures (root mean square), by 0.2 in a cell four times as large, and by 0.2 with 60% more starts, which moved a mean of six sites by 0.1. Most hardly moved, and a few by 1 eV or more. Those starts moved HSE06's vertical levels by 0.4 eV, and formation energies in both HSE06 and r²SCAN by 0.2, apart from two sites in Si₃N₄. Where we compared them, HSE06's gaps of such cells lay from about 1.5 eV under measured ones (SiO₂ and AlN) to about 1 over (Nb₂O₅), so whether a level near an edge is in a real film's gap isn't settled.", "check_against_measurements": "In HSE06, eleven vertical levels in amorphous oxides were 0.9 eV from measured absorption, photoemission and detrapping energies (root mean square), which misses our bar of 0.6, though an absorption also has the attraction that these leave out. The error in a change was 1.2 eV, against 2.1 for predicting none. HSE06's thermodynamic levels in two silicate glasses failed against redox potentials in melts: under 80% of pairs were in order, and changes were worse than predicting none. A melt compensates each charge and these cells don't, and the errors follow the defect's charge, by about 1 eV for each unit.", "warnings": ["Some of these results are doubtful; see the notes after them."], "definitions": "A level is the Fermi level at which two relaxed charges are equal in energy, whatever barrier lies between them. A vertical level keeps the atoms of its first charge, and has no attraction between electron and hole. Each method's edges are its own highest filled and lowest empty levels of the same cell with nothing added. They can be tail states, and they and the film's own traps can lie on the miscoordinated atoms that a fast quench leaves. U is the level at which a charge gains an electron less that at which it loses one. It is given only at sites where every carrier is on or beside the defect, so its mean needn't be the difference of the mean levels. A carrier counts as spread if under about half of it lies in a sphere of 15 atoms' volume. So small a cell can't hold a shallow, hydrogen-like state. A state with no unpaired electron is spin-restricted. Each method has its own state of each charge, which is the lowest that it found, except that one with a spread carrier has to be 0.7 eV lower to count, and one with a carrier trapped elsewhere 0.5 eV. Charges that weren't tried can be lower, as the film itself can trap further carriers. A bond is any contact within 0.45 Å of the covalent radii's sum that no third atom bridges at over 80°. Formation energies have the Fermi level at the method's own valence edge, and exchange atoms with Cl₂ molecules. They leave out what the glass itself gained, where undoing the defect shows a gain. An atom's spin or share is that in its Voronoi cell.", "charges_tried": ["+1", "0", "−1"], "site": "5 of 6", "place_angstrom": [1.83, 2.81, 6.9], "the_host_cells_atoms_by_number_of_bonds_in_r2scan": {"Nb": {"4": 1, "5": 11, "6": 17, "7": 1}, "O": {"1": 2, "2": 53, "3": 20}}, "structure_before_relaxing_made_from_the_r2scan_host": {"lattice_angstrom": [[11.765, 0.346, 0.463], [0.338, 11.772, 0.193], [0.458, 0.195, 11.737]], "positions_angstrom": {"Nb1": [0.79, 10.2, 6.24], "Nb2": [12.47, 1.19, 11.89], "Nb3": [1.49, 6.69, 4.78], "Nb4": [5.29, 5.58, -1.07], "Nb5": [4.36, 4.09, 1.73], "Nb6": [7.55, 4.98, 6.65], "Nb7": [2.2, 2.2, 2.09], "Nb8": [11.24, 4.15, 4.34], "Nb9": [8.35, 6.76, 0.3], "Nb10": [4.8, 3.25, 8.21], "Nb11": [9.08, 1.04, 11.5], "Nb12": [4.01, 11.77, 6.88], "Nb13": [5.08, 6.5, 4.51], "Nb14": [8.34, 4.84, 3.07], "Nb15": [8.82, 11.55, 6.56], "Nb16": [6.08, 11.18, 3.95], "Nb17": [5.52, 1.91, 11.16], "Nb18": [8.27, 1.8, 3.25], "Nb19": [3.33, 7.57, 1.54], "Nb20": [2.2, 5.88, 8.24], "Nb21": [0.61, 7.03, 11.44], "Nb22": [7.99, 2.19, 8.16], "Nb23": [2.38, 4.13, 10.76], "Nb24": [0.87, 10.51, 2.73], "Nb25": [4.65, 8.54, 8.69], "Nb26": [7.08, 8.17, 2.81], "Nb27": [10.36, 7.91, 3.52], "Nb28": [7.58, 8.54, 6.24], "Nb29": [1.49, 10.06, 9.87], "Nb30": [3.66, 10.77, 0.98], "O31": [5.0, 7.68, 2.79], "O32": [10.03, 5.67, 3.71], "O33": [2.4, 11.08, 11.59], "O34": [6.15, 8.44, 7.46], "O35": [8.79, 1.87, 9.79], "O36": [7.27, 10.56, 5.39], "O37": [6.18, 8.22, 4.78], "O38": [1.01, 4.97, 4.19], "O39": [5.41, 7.64, 10.11], "O40": [1.24, 6.86, 9.46], "O41": [8.56, 4.01, 7.96], "O42": [12.62, 10.05, 8.58], "O43": [7.14, 1.39, 11.82], "O44": [10.91, 3.61, 5.91], "O45": [2.01, 7.26, 0.27], "O46": [4.13, 2.13, 1.07], "O47": [5.83, 4.9, 9.09], "O48": [11.71, 11.99, 1.97], "O49": [2.35, 9.48, 2.19], "O50": [8.15, 4.3, 5.12], "O51": [5.01, 11.99, 11.35], "O52": [-0.39, 7.15, 4.54], "O53": [7.17, 3.37, 2.74], "O54": [10.77, 10.81, 6.53], "O55": [2.12, 0.3, 1.94], "O56": [8.61, 5.14, 1.19], "O57": [8.76, 0.69, 4.69], "O58": [9.37, 1.28, 7.24], "O59": [3.56, 5.47, 10.35], "O60": [3.63, 4.52, 7.63], "O61": [12.64, 12.24, 10.32], "O62": [10.8, 1.99, 11.67], "O63": [3.57, 7.28, 7.94], "O64": [3.97, 2.9, 10.03], "O65": [6.37, 3.26, 7.07], "O66": [7.06, 0.58, 7.3], "O67": [2.55, 4.09, 1.18], "O68": [3.44, 6.8, 5.23], "O69": [3.22, 9.37, 9.68], "O70": [2.2, 11.53, 6.79], "O71": [5.84, 5.68, 6.0], "O72": [1.29, 6.07, 6.66], "O73": [4.59, 11.41, 5.15], "O74": [4.83, 11.02, 2.43], "O75": [0.92, 5.17, 11.52], "O76": [8.89, 7.62, 2.11], "O77": [12.29, 9.37, 11.46], "O78": [0.57, 2.5, 2.91], "O79": [7.6, 6.19, 10.76], "O80": [6.26, 2.19, 9.37], "O81": [4.62, 9.24, 12.29], "O82": [9.64, 3.17, 3.31], "O83": [1.54, 4.19, 9.13], "O84": [4.03, 1.69, 7.37], "O85": [4.74, 5.02, 3.33], "O86": [11.38, 7.35, 1.97], "O87": [6.39, 1.06, 3.55], "O88": [2.25, 7.05, 3.0], "O89": [1.86, 2.34, 11.74], "O90": [3.43, 2.86, 3.23], "O91": [4.37, 5.96, 0.87], "O92": [8.67, 0.84, 1.8], "O93": [1.03, 11.16, 4.41], "O94": [6.87, 7.86, 0.9], "O95": [7.15, 10.0, 2.79], "O96": [8.67, 8.35, 4.41], "O97": [5.46, 3.9, 0.05], "O98": [7.09, 6.17, 3.48], "O99": [10.44, 7.38, 11.3], "O100": [9.7, 11.16, 11.33], "O101": [4.34, -1.3, 7.75], "O102": [11.19, 9.64, 3.36], "O103": [1.41, 8.65, 5.49], "O104": [8.65, 9.69, 7.24], "O105": [8.22, 6.78, 6.69], "Cl106": [1.83, 2.81, 6.9]}}, "gap_in_hse06_ev": 4.34, "gap_in_r2scan_ev": 3.25, "levels": [{"charges": "+1/0", "above_valence_edge_in_hse06_ev": 3.23, "below_conduction_edge_in_hse06_ev": 1.11, "above_valence_edge_in_r2scan_ev": 2.22}, {"charges": "0/−1", "above_valence_edge_in_hse06_ev": 1.68, "below_conduction_edge_in_hse06_ev": 2.66, "above_valence_edge_in_r2scan_ev": 0.92}, {"charges": "+1/−1", "above_valence_edge_in_hse06_ev": 2.45, "below_conduction_edge_in_hse06_ev": 1.88, "above_valence_edge_in_r2scan_ev": 1.57}], "vertical_levels": [{"from_charge": "0", "to_charge": "+1", "above_valence_edge_in_hse06_ev": 0.29, "below_conduction_edge_in_hse06_ev": 4.05}, {"from_charge": "0", "to_charge": "−1", "above_valence_edge_in_hse06_ev": 3.8, "below_conduction_edge_in_hse06_ev": 0.54}, {"from_charge": "−1", "to_charge": "0", "above_valence_edge_in_hse06_ev": 0.22, "below_conduction_edge_in_hse06_ev": 4.11}], "u_by_charge_in_hse06_ev": {"0": -1.55}, "states_in_hse06": [{"charge": "+1", "unpaired_electrons": 0, "carriers": "on or beside the defect", "lowest_of_the_charges_tried_at_fermi_levels": "below 2.45 eV", "formation_energy_in_hse06_ev": -2.08, "formation_energy_in_r2scan_ev": -1.49, "correction_included_in_hse06_ev": 0.18, "bonds_of_the_added_Cl": "O at 1.65, Nb at 2.99 Å", "new_bonds_between_anions": ["O58–Cl106 at 1.65 Å"], "other_minima": [{"uncorrected_energy_over_this_in_hse06_ev": 0.07, "unpaired_electrons": 0}], "unpaired_electrons_tried_in_either_method": [0, 2], "starts": {"HSE06": 2, "r²SCAN": 28}, "largest_force_ev_per_angstrom": 0.023, "relaxed_positions_of_atoms_that_moved_over_0.15_angstrom": {"Nb15": [8.83, 11.35, 6.41], "O54": [10.7, 10.7, 6.39], "O58": [9.52, 1.19, 7.26], "O66": [7.29, 0.64, 7.21], "O70": [2.33, 11.36, 6.79], "O73": [4.77, 11.4, 5.25], "O101": [4.48, -1.31, 7.82], "Cl106": [-0.64, 1.01, 7.12]}}, {"charge": "0", "unpaired_electrons": 1, "carriers": "on or beside the defect", "formation_energy_in_hse06_ev": 1.15, "formation_energy_in_r2scan_ev": 0.73, "bonds_of_the_added_Cl": "Nb at 2.68 Å", "atoms_with_most_spin": [{"atom": "Cl106", "spin": 0.66}, {"atom": "O58", "spin": 0.25, "from_the_added_atom_angstrom": 2.3, "bonds": "Nb at 1.94, Nb at 2.01 Å"}], "other_minima": [{"uncorrected_energy_over_this_in_hse06_ev": 0.14, "unpaired_electrons": 1}], "unpaired_electrons_tried_in_either_method": [1], "starts": {"HSE06": 2, "r²SCAN": 27}, "largest_force_ev_per_angstrom": 0.022, "relaxed_positions_of_atoms_that_moved_over_0.15_angstrom": {"Nb12": [4.19, 11.68, 6.99], "O42": [12.46, 10.05, 8.57], "O44": [10.87, 3.82, 5.9], "O54": [10.67, 10.7, 6.43], "O69": [3.19, 9.4, 9.54], "O70": [2.47, 11.18, 6.85], "O73": [4.79, 11.43, 5.26], "O101": [4.61, -1.3, 7.9], "Cl106": [-0.16, 0.97, 6.87]}}, {"charge": "−1", "unpaired_electrons": 0, "lowest_of_the_charges_tried_at_fermi_levels": "above 2.45 eV", "formation_energy_in_hse06_ev": 2.82, "formation_energy_in_r2scan_ev": 1.65, "correction_included_in_hse06_ev": -0.08, "bonds_of_the_added_Cl": "Nb at 2.47, Nb at 2.83 Å", "unpaired_electrons_tried_in_either_method": [0, 2], "starts": {"HSE06": 2, "r²SCAN": 20}, "largest_force_ev_per_angstrom": 0.039, "relaxed_positions_of_atoms_that_moved_over_0.15_angstrom": {"Nb7": [2.41, 2.14, 2.42], "O42": [12.46, 9.96, 8.66], "O44": [11.01, 3.53, 5.75], "O46": [4.0, 2.08, 1.01], "O70": [2.14, 11.32, 6.9], "O73": [4.67, 11.23, 5.17], "O78": [0.65, 2.69, 2.62], "O85": [4.73, 5.2, 3.24], "O89": [1.8, 2.32, 11.57], "O90": [3.9, 2.96, 3.18], "O93": [0.97, 10.97, 4.43], "O103": [1.35, 8.57, 5.63], "Cl106": [2.17, 1.7, 4.84]}}], "notes_on_the_results": {"warnings": ["A later check found that this learned potential's quench tends to leave Nb₂O₅ too open. We haven't tested how that affects the defects."]}}